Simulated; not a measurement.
{"material": "MgNiSb", "space_group": "F-43m (216)", "method": "Plane-wave PAW DFT in our DFT code, on a perfect, fully ordered crystal, which may really be disordered, or stable only at another pressure or temperature. The main method, r²SCAN, relaxed it at 0 K within its space group, and searched its primitive cell for a lower electronic or magnetic state. Its Fermi surface is in r²SCAN, PBEsol, LAK (the meta-GGA of Lebeda, Aschebrock and Kümmel), HSE06 and r²SCAN with spin–orbit coupling, all from that structure and any moments, with no further search. Spin–orbit coupling is left out unless it's named. The interpolated bands were cut into sheets at a row of energies, for a thermal mean at 295 K, and Chambers's formula was summed over the electrons' semiclassical orbits on them, without magnetic breakdown. Except in any section on phonons, the scattering isn't calculated. Every state is assumed to have either the same mean free path λ or the same relaxation time, whose size then cancels from the weak-field Hall coefficient.", "definitions": "The Hall tensor R is that of E = (R B) × J, and is negative for electrons. Its mean is a third of its trace. The Hall density is 1/|eR|, from that mean, and counts the carriers only for a single round pocket. ρλ is the resistivity times an equal path, and its mean is that of the mean conductivity. The Hall mobility is the size of the mean R over the mean resistivity, so in an anisotropic metal it mixes directions. It's left out where the anisotropy is extreme, or puts it above the mobility for every choice of axes. The ballistic conductance is per area of the named plane. x lies along a, y in the plane of a and b, and z at right angles to both.", "tests": "Our tests, as shares of a Hall tensor's largest component (or of 0.5e-10 m³/C, if that is more), for assumed scattering: in the main method, finer meshes and sheets moved about 4,000 metals' tensors at 0 K by a median 0.3%, about one in 100 by over 10%, and the worst by 56%. Our own sum over the triangles stands in for the orbits where the usual sheets failed, where ρλ differs over tenfold between directions, or where the tensors at 0 and 295 K lie very far apart. In PBEsol, VASP with BoltzTraP2 repeated 131 cells of up to 8 atoms within a median 2.5% for equal paths and 5% for equal times, though a tenth were over about 20% off, and the worst 73%. The finer settings moved the mean transverse magnetoresistance at 100 T nm by a median 0.3% of itself and up to 20%, where it's over 0.001%. HSE06's k-mesh is twice as coarse as the others', and neither it nor the phonons' meshes were tested.", "lab_check": "Our Hall coefficients missed their lab check, which was fixed beforehand for equal paths. In 15 nonmagnetic compounds at room temperature, two of them silicides and none an aluminide, the main method's differed from the measured ones by a median 59%, with one sign wrong, and 5 of 14 elements' signs were wrong too. For equal times the compounds' differed by 57%, with no sign wrong. With the phonons' own scattering they differed by 39%, with no sign wrong, in the 14 that gave a value. Most of the measurements are of films or were read off figures, and three doubtful ones were left out. Other studies of three of our worst misses, which we looked for only afterwards, differ from those used by up to tenfold and lie nearer to ours, so these figures may overstate our errors up to twofold.", "series": ["Crystals in F-43m with 1 Mg, 1 Sb and 1 X in the primitive cell: Hall coefficients"], "doubts": ["Some of these results are doubtful; see the notes after them."], "with_the_phonons'_scattering": {"method": "The linearised Boltzmann equation was solved at 295 K, at each functional's own 0 K lattice and without spin–orbit coupling, with harmonic phonons and their couplings from density-functional perturbation theory. It leaves out thermal expansion, anharmonicity, defects and all other scattering. The mean free path is ρλ over the resistivity, averaged over three axes.", "by_method": {"r²SCAN": {"Hall_coefficient_1e-10_m3_C": 1.93, "resistivity_uohm_cm": 8.57, "mean_free_path_nm": 12.2, "Hall_mobility_cm2_V_s": 23.0, "cell_lengths_A": [6.033, 6.033, 6.033]}, "PBEsol": {"Hall_coefficient_1e-10_m3_C": 1.81, "resistivity_uohm_cm": 7.95, "mean_free_path_nm": 13.0, "Hall_mobility_cm2_V_s": 23.0, "cell_lengths_A": [6.01, 6.01, 6.01]}, "RPBE": {"Hall_coefficient_1e-10_m3_C": 1.84, "resistivity_uohm_cm": 9.83, "mean_free_path_nm": 11.0, "Hall_mobility_cm2_V_s": 19.0, "cell_lengths_A": [6.15, 6.15, 6.15]}}, "the_resistivity's_lab_check": "This method missed its lab check. At room temperature the main method differed from the measured phonon-limited resistivities of 10 compounds by a factor of 1.6 on average (7 too low). Studies of one compound can differ by 70%. It differed from 16 less certain values, most of which include defects' resistance, by a factor of 1.9 on average (15 too low)."}, "Hall_coefficient_at_295_K_for_assumed_scattering_1e-10_m3_C": {"r²SCAN": {"equal_mean_free_paths": 2.18, "equal_relaxation_times": 1.76}, "PBEsol": {"equal_mean_free_paths": 2.07, "equal_relaxation_times": 1.63}, "LAK": {"equal_mean_free_paths": 2.24, "equal_relaxation_times": 1.83}, "HSE06": {"equal_mean_free_paths": 2.12, "equal_relaxation_times": 1.65}, "r²SCAN with spin–orbit coupling": {"equal_mean_free_paths": 2.29, "equal_relaxation_times": 1.76}}, "its_mean_for_equal_paths": {"sign": "All 5 methods with a value have it positive, though they share that assumption.", "range_across_methods_1e-10_m3_C": 0.22, "as_percent_of_their_mean_size": 10.0}, "from_that_mean": {"r²SCAN": {"sign": "as of holes", "Hall_density_1e22_per_cm3": 2.86, "Hall_density_per_atom": 0.524, "Hall_mobility_for_each_nm_of_path_cm2_V_s": 2.08}, "PBEsol": {"sign": "as of holes", "Hall_density_1e22_per_cm3": 3.01, "Hall_density_per_atom": 0.551, "Hall_mobility_for_each_nm_of_path_cm2_V_s": 1.99}, "LAK": {"sign": "as of holes", "Hall_density_1e22_per_cm3": 2.78, "Hall_density_per_atom": 0.51, "Hall_mobility_for_each_nm_of_path_cm2_V_s": 2.13}, "HSE06": {"sign": "as of holes", "Hall_density_1e22_per_cm3": 2.94, "Hall_density_per_atom": 0.538, "Hall_mobility_for_each_nm_of_path_cm2_V_s": 2.03}, "r²SCAN with spin–orbit coupling": {"sign": "as of holes", "Hall_density_1e22_per_cm3": 2.73, "Hall_density_per_atom": 0.499, "Hall_mobility_for_each_nm_of_path_cm2_V_s": 2.14}}, "by_band_in_r²SCAN_for_equal_paths": {"about": "The bands near the Fermi level, upwards in energy, but for those with next to no part. Two that a screw axis sticks together on a face of the zone count as one.", "bands": [{"percent_of_the_conductivity": 10.3, "part_of_the_mean_Hall_coefficient_1e-10_m3_C": 0.498}, {"percent_of_the_conductivity": 36.6, "part_of_the_mean_Hall_coefficient_1e-10_m3_C": 1.14}, {"percent_of_the_conductivity": 53.1, "part_of_the_mean_Hall_coefficient_1e-10_m3_C": 0.541}]}, "magnetoresistance": {"about": "The rise of the resistivity in a field, in % and to no finer than 0.001, for equal paths. It depends only on the field times the path. A mean is over fields and currents along x, y and z. These values have no lab check.", "transverse_mean": {"r²SCAN": {"100 T nm": 0.62, "1000 T nm": 19.0}, "PBEsol": {"100 T nm": 0.68, "1000 T nm": 20.0}, "LAK": {"100 T nm": 0.6, "1000 T nm": 18.0}, "HSE06": {"100 T nm": 0.61, "1000 T nm": 18.0}, "r²SCAN with spin–orbit coupling": {"100 T nm": 0.49, "1000 T nm": 18.0}}, "longitudinal_mean": {"r²SCAN": {"100 T nm": 0.67, "1000 T nm": 17.0}, "PBEsol": {"100 T nm": 0.76, "1000 T nm": 18.0}, "LAK": {"100 T nm": 0.62, "1000 T nm": 16.0}, "HSE06": {"100 T nm": 0.65, "1000 T nm": 17.0}, "r²SCAN with spin–orbit coupling": {"100 T nm": 0.48, "1000 T nm": 15.0}}}, "Fermi_surface": {"r²SCAN": {"rho_lambda_1e-16_ohm_m2": 10.5, "mean_speed_1e5_m_s": 7.4, "ballistic_conductance_1e15_S_m2": {"(001)": 0.709, "(110)": 0.697, "(111)": 0.738}}, "PBEsol": {"rho_lambda_1e-16_ohm_m2": 10.4, "mean_speed_1e5_m_s": 7.28, "ballistic_conductance_1e15_S_m2": {"(001)": 0.719, "(110)": 0.703, "(111)": 0.741}}, "LAK": {"rho_lambda_1e-16_ohm_m2": 10.5, "mean_speed_1e5_m_s": 7.46, "ballistic_conductance_1e15_S_m2": {"(001)": 0.704, "(110)": 0.694, "(111)": 0.737}}, "HSE06": {"rho_lambda_1e-16_ohm_m2": 10.4, "mean_speed_1e5_m_s": 9.25, "ballistic_conductance_1e15_S_m2": {"(001)": 0.711, "(110)": 0.699, "(111)": 0.741}}, "r²SCAN with spin–orbit coupling": {"rho_lambda_1e-16_ohm_m2": 10.7, "mean_speed_1e5_m_s": 7.25, "ballistic_conductance_1e15_S_m2": {"(001)": 0.687, "(110)": 0.683, "(111)": 0.726}}}, "at_0_K": {"Hall_coefficient_1e-10_m3_C": {"r²SCAN": {"equal_mean_free_paths": 2.16, "equal_relaxation_times": 1.76}}, "largest_change_of_a_component_with_finer_meshes_and_sheets_in_r²SCAN": {"equal_mean_free_paths": {"1e-10_m3_C": 0.002, "percent_of_the_largest_component": 0.1}, "equal_relaxation_times": {"1e-10_m3_C": 0.001, "percent_of_the_largest_component": 0.0}}}, "copper_calculated_likewise": {"Hall_coefficient_at_295_K_1e-10_m3_C": {"with_the_phonons'_scattering": {"r²SCAN": -0.399, "PBEsol": -0.389, "RPBE": -0.477}, "equal_mean_free_paths": {"r²SCAN": -0.357, "PBEsol": -0.358, "LAK": -0.35, "HSE06": -0.375}, "equal_relaxation_times": {"r²SCAN": -0.452, "PBEsol": -0.453, "LAK": -0.444, "HSE06": -0.472}}, "transverse_magnetoresistance_at_100_T_nm_percent": {"r²SCAN": 0.027, "PBEsol": 0.027, "LAK": 0.027, "HSE06": 0.028}}, "structure_in_r²SCAN": {"conventional_cell": {"lengths_A": [6.0334, 6.0334, 6.0334], "angles_deg": [90.0, 90.0, 90.0]}, "primitive_vectors_A": [[0.0, 3.0167, 3.0167], [3.0167, 0.0, 3.0167], [3.0167, 3.0167, 0.0]], "fractional_sites": [["Mg", 0.0, 0.0, 0.0], ["Ni", 0.25, 0.25, 0.25], ["Sb", 0.5, 0.5, 0.5]]}, "notes_on_the_results": {"doubts": ["In HSE06 the program warned of a possible lower state, with a gap or unpaired spins, though true metals can get that warning too. None was searched for."]}, "run_times": ["r²SCAN relaxation of the crystal, with a search for lower electronic states, in our DFT code (3 atoms): 18 s on 32 vCPUs (AMD EPYC).", "r²SCAN Fermi sheets at 295 K, with their orbits in a magnetic field, in our DFT code (3 atoms): 233 s on 16 vCPUs (Intel Xeon).", "r²SCAN Fermi sheets at 0 K, with their orbits in a magnetic field, in our DFT code, 2 runs (3 atoms): 14 to 35 s each on 16 vCPUs (Intel Xeon).", "PBEsol Fermi sheets at 295 K, with their orbits in a magnetic field, in our DFT code (3 atoms): 42 s on 16 vCPUs (AMD EPYC).", "LAK Fermi sheets at 295 K, with their orbits in a magnetic field, in our DFT code (3 atoms): 75 s on 16 vCPUs (AMD EPYC 9755).", "HSE06 Fermi sheets at 295 K, with their orbits in a magnetic field, in our DFT code (3 atoms): 123 s on 16 vCPUs (AMD EPYC 9755).", "r²SCAN with spin–orbit coupling Fermi sheets at 295 K, with their orbits in a magnetic field, in our DFT code (3 atoms): 46 s on 16 vCPUs (AMD EPYC 9R45).", "r²SCAN phonons and their Hall coefficient, in our DFT code (3 atoms): 229 s on 32 vCPUs (AMD EPYC).", "PBEsol relaxation of the crystal, with a search for lower electronic states, in our DFT code (3 atoms): 41 s on 32 vCPUs (Intel Xeon).", "PBEsol phonons and their Hall coefficient, in our DFT code (3 atoms): 146 s on 32 vCPUs (Intel Xeon).", "RPBE relaxation of the crystal, with a search for lower electronic states, in our DFT code (3 atoms): 33 s on 32 vCPUs (AMD EPYC 9755).", "RPBE phonons and their Hall coefficient, in our DFT code (3 atoms): 260 s on 32 vCPUs (Intel Xeon)."]}